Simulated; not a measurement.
{"formula": "NiCu4Au2", "space_group": "I4/mmm", "property": "plasma frequency and Fermi velocity", "method": {"name": "r²SCAN", "program": "The DFT code and BoltzTraP2 26.3.1", "known_error": "In our tests on 28 metals, its plasma frequencies missed the measured ones by 13% in the median and were mostly too high, most of all in the magnets Fe and FeSn, at 1.7 and 2.6 times the measured."}, "notes": ["BoltzTraP2 interpolated the bands from 480 irreducible k-points. The sums over the Fermi surface are at 300 K, without spin–orbit coupling. The plasma frequency is Drude's, unscreened. All electrons are taken to have one mean free path λ, which isn't calculated. Correlations that make electrons heavier are left out."], "structure": {"cell": {"a": 5.138, "c": 7.481}, "sites": [["Ni", "2a", 0, 0, 0], ["Cu", "8f", 0.25, 0.25, 0.25], ["Au", "4c", 0, 0.5, 0]], "relaxed_in": "r²SCAN", "starting_structure": "a calculated one from the Alexandria database"}, "values": {"plasma_frequency_eV": 5.82, "rms_fermi_velocity_1e5_m_per_s": 6.81, "resistivity_times_mean_free_path_1e-16_ohm_m2": 10.4, "lowest_plasma_frequency_eV": 5.68, "highest_plasma_frequency_eV": 6.08, "resistivity_times_mean_free_path_along_best_axis_1e-16_ohm_m2": 9.89, "resistivity_times_mean_free_path_along_worst_axis_1e-16_ohm_m2": 10.7}, "ground_state": {"method": "r²SCAN", "program": "dft", "energy_above_hull_meV_per_atom": 103, "magnetic_order": "none"}, "notes_on_the_results": {"notes": ["The plasma frequency is 5.68 eV in the ab plane and 6.08 along c, with a root mean square of 5.82. On their own k-mesh, these sums have 0.39 states per eV and atom at the Fermi level.", "The resistivity times λ is 10.7 × 10⁻¹⁶ Ω m² in the ab plane and 9.89 along c, with a harmonic mean of 10.4."]}, "run_times": {"this_property": ["r²SCAN single point with band energies, 2 runs (7 atoms, 432 k-points): 18 s (bands at 75 k-points) and 25 s (bands at 180 k-points) on 4 vCPUs (Intel Xeon).", "r²SCAN single point with band energies, 3 runs (7 atoms, 432 k-points): from 12 s (bands at 320 k-points) to 14 s (bands at 480 k-points) on 16 vCPUs (Intel Xeon), summing to 38 s.", "BoltzTraP2, band interpolation and Boltzmann transport, 3 runs (7 atoms): from 12 s (5 bands, 75 irreducible k-points) to 18 s (6 bands, 480 irreducible k-points) on 4 vCPUs (Intel Xeon), summing to 44 s.", "Together these used 16 vCPU-minutes."]}}